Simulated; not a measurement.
{"formula": "SrDy2S4", "space_group": "Pnma", "property": "effective masses", "method": {"name": "r²SCAN without spin–orbit coupling or phonons, as the bare bands' conductivity masses, averaged over each edge's carriers at 300 K", "program": "Our DFT code and BoltzTraP2 26.3.1", "known_error": "We have no test with 4f electrons in the core, and in our tests against HSE06 with spin–orbit coupling, r²SCAN's mean masses were 8% off for the electrons of 12 semiconductors and 13% off for the holes of nine, which were mostly too light."}, "notes": ["A carrier's mass is the harmonic mean over directions.", "The distance to the next band is the least at one k-point, among the states within 0.1 eV of the edge.", "Real 4f levels, which are left out, can lie within the gap, and then take the place of a band edge.", "The remaining notes are on the crystal's structure and ground state.", "Dy is calculated as trivalent, with its 4f electrons held in the core, so their moment and levels are left out. Its PAW file is pslibrary's, regenerated with an added f projector that was set by agreement with VASP.", "The gap in r²SCAN is usually too narrow, but the 4f levels that are left out, above all Pr's and Tb's, can really lie inside a wide gap, and make the real one narrower still."], "structure": {"cell": {"a": 12.018, "b": 3.986, "c": 14.331}, "sites": [["Sr", "4c", 0.2421, 0.25, 0.1619], ["Dy", "4c", 0.0674, 0.25, 0.3897], ["Dy", "4c", 0.0813, 0.25, 0.8992], ["S", "4c", 0.0859, 0.25, 0.5783], ["S", "4c", 0.2929, 0.25, 0.8259], ["S", "4c", 0.3704, 0.25, 0.5272], ["S", "4c", 0.4767, 0.25, 0.284]], "relaxed_in": "r²SCAN", "starting_structure": "a calculated one from the Materials Project"}, "values": {"electron_mass_mₑ": 0.54, "electron_masses_by_direction_mₑ": {"along b": 0.32, "along c": 0.68, "along a": 1.1}, "electron_density_of_states_mass_mₑ": 0.6, "effective_density_of_conduction_states_at_300_K_per_cm3": 1.2e+19, "conduction_bottom_at": "Γ", "distance_to_the_next_conduction_band_eV": 0.27, "hole_mass_mₑ": 0.98, "hole_masses_by_direction_mₑ": {"along a": 0.51, "along c": 1.4, "along b": 2.5}, "hole_density_of_states_mass_mₑ": 1.4, "effective_density_of_valence_states_at_300_K_per_cm3": 4.2e+19, "valence_top_at": "Γ", "distance_to_the_next_valence_band_eV": 0.03}, "ground_state": {"method": "r²SCAN", "program": "our DFT code", "energy_above_hull_meV_per_atom": 0, "magnetic_order_without_4f_moments": "none"}, "run_times": {"this_property": ["Our DFT code, r²SCAN single point with band energies, 6 runs (28 atoms, 12 k-points): from 15 s (bands at 24 k-points) to 2.1 min (bands at 320 k-points) on 16 vCPUs (AMD EPYC), summing to 7.0 min.", "Our DFT code, r²SCAN single point with band energies (28 atoms, 12 k-points, bands at 1 k-point): 21 s on 4 vCPUs (AMD EPYC).", "BoltzTraP2, band interpolation and Boltzmann transport (28 atoms, 11 bands, 483 irreducible k-points): 9 s on 4 vCPUs (AMD EPYC).", "Together these used 1.9 vCPU-hours."]}}